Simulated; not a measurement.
{"formula": "Zr5Sn3", "space_group": "P6_3/mcm", "property": "relaxed structure and ground state", "method": {"name": "RPBE", "program": "dft", "in_general": "The crystal is relaxed with density functional theory in a plane-wave PAW code, using RPBE, a GGA functional, with spin. DFT starts from a learned potential's guess (PET-MAD or PET-OMat) where that lies near the starting structure, and from the starting structure too where the guess goes far. A few collinear magnetic orders are tried wherever a moment survives, and the relaxation keeps the starting symmetry unless such an order lowers it. All this is at 0 K, for perfectly ordered crystals, without zero-point energy, spin–orbit coupling, a Hubbard U or long-range dispersion forces."}, "values": {"volume_Å3_per_atom": 23.38, "density_g_per_cm3": 7.21, "formation_energy_eV_per_atom": -0.531, "band_gap_eV": 0.0, "magnetic_order": "none"}, "structure": {"cell": {"a": 8.596, "c": 5.847}, "sites": [["Zr", "4d", "1/3", "2/3", 0], ["Zr", "6g", 0.2476, 0, 0.25], ["Sn", "6g", 0.6086, 0, 0.25]], "relaxed_in": "RPBE", "starting_structure": "a calculated one from the Materials Project", "before_relaxation": {"space_group": "P6_3/mcm", "cell": {"a": 8.524, "c": 5.798}, "sites": [["Zr", "4d", "1/3", "2/3", 0], ["Zr", "6g", 0.2493, 0, 0.25], ["Sn", "6g", 0.6092, 0, 0.25]]}}, "notes_on_the_results": {"notes": ["Relaxed Zr₅Sn₃: space group P6_3/mcm, 16 atoms in the primitive cell, 23.38 Å³ per atom, 7.21 g/cm³", "Neighbours: Zr1 has 8 Zr (2 at 2.92 and 6 at 3.61 Å) and 6 Sn at 3.03 Å. Zr2 has 5 Sn (2 at 2.95, 1 at 3.10 and 2 at 3.17 Å) and 10 Zr (4 at 3.61, 4 at 3.62 and 2 at 3.69 Å). Sn has 9 Zr at 2.95 to 3.17 Å and 2 Sn at 3.47 Å.", "Formation energy: −0.531 eV per atom, from hcp Zr (space group P6_3/mmc) and grey Sn (space group Fd-3m).", "Magnetism: no moments. No lower state came from starting with parallel or opposed spins.", "Band gap (RPBE): none, so it is a metal. The density of states at the Fermi level, averaged over about 0.1 eV, is 0.54 per eV per atom."]}, "run_times": {"this_calculation": ["RPBE single point, 10 runs (16 atoms): from 8 s (96 k-points, light settings) to 69 s (96 k-points, spin-polarised, light settings) on 4 vCPUs, summing to 4.2 min.", "RPBE single point, 2 runs (16 atoms, 96 k-points, spin-polarised, light settings): 28 to 35 s each on 16 vCPUs (AMD EPYC).", "RPBE relaxation (16 atoms, 175 k-points, 5 steps): 23 s on 16 vCPUs (AMD EPYC).", "RPBE single point with band energies (16 atoms, 175 k-points, bands at 78 k-points): 11 s on 16 vCPUs (AMD EPYC).", "Together these used 43 vCPU-minutes."]}}